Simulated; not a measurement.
{"formula": "KNaCoCl4", "space_group": "P2_1/m", "property": "electric field gradients and quadrupole couplings", "method": {"name": "r²SCAN+U+rVV10 (U = 2.3 eV on Co)", "program": "dft", "known_error": "In our tests on 74 crystals, none a known magnet or with a U, 83 quadrupole couplings lay typically 10% from the measured ones, but small ones can be far off, and in four salts with nearly degenerate d orbitals Fe's Mössbauer splittings were mostly 1.6 to 3 times too large."}, "notes": ["The gradients are for atoms at rest. Vzz is the tensor's principal value of largest size. A coupling is the size of eQVzz/h, for the isotope's tabulated quadrupole moment Q (Stone, IAEA, INDC(NDS)-0833, 2021). A site's number counts its element's sites in the structure's order.", "The gradients are those of the magnetic state, whose order, uneven filling of the orbitals or slight distortion can give a site a gradient or an asymmetry that the structure's symmetry forbids. Where it makes a site's atoms differ, the largest is given. An NQR line leaves out the hyperfine field of that order, which would split it.", "The remaining notes are on the crystal's structure and ground state.", "In our tests on five chlorides and bromides, the gap in r²SCAN with a U was up to 1.5 eV too narrow.", "r²SCAN+U+rVV10 can choose the wrong magnetic order, or give one to a crystal that really has none."], "caution": "Some of these results are doubtful; see the notes after them.", "structure": {"cell": {"a": 6.669, "b": 6.83, "c": 8.236, "beta": 107.2}, "sites": [["K", "2e", 0.2544, 0.25, 0.4434], ["Na", "2e", 0.2784, 0.25, 0.9442], ["Co", "2e", 0.7342, 0.25, 0.8233], ["Cl", "2e", 0.9248, 0.25, 0.637], ["Cl", "2e", 0.9525, 0.25, 0.0901], ["Cl", "4f", 0.4992, 0.4978, 0.2273]], "relaxed_in": "r²SCAN+U+rVV10 (U = 2.3 eV on Co)", "starting_structure": "a calculated one from the Alexandria database"}, "values": {"sites": {"K": {"Vzz_1e21_V_per_m2": -1.16, "asymmetry": 0.39, "isotope": "39K", "quadrupole_coupling_size_MHz": 1.69, "highest_NQR_line_MHz": 0.865}, "Na": {"Vzz_1e21_V_per_m2": 0.43, "asymmetry": 0.97, "isotope": "23Na", "quadrupole_coupling_size_MHz": 1.08, "highest_NQR_line_MHz": 0.618}, "Co": {"Vzz_1e21_V_per_m2": -1.71, "asymmetry": 0.87, "isotope": "59Co", "quadrupole_coupling_size_MHz": 17.4, "highest_NQR_line_MHz": 3.43}, "Cl1": {"Vzz_1e21_V_per_m2": 8.33, "asymmetry": 0.11, "Vzz_axis": "towards a neighbouring Co", "isotope": "35Cl", "quadrupole_coupling_size_MHz": 16.5, "highest_NQR_line_MHz": 8.25}, "Cl2": {"Vzz_1e21_V_per_m2": 8.86, "asymmetry": 0.14, "Vzz_axis": "towards a neighbouring Co", "isotope": "35Cl", "quadrupole_coupling_size_MHz": 17.5, "highest_NQR_line_MHz": 8.78}, "Cl3": {"Vzz_1e21_V_per_m2": 6.56, "asymmetry": 0.2, "Vzz_axis": "towards a neighbouring Co", "isotope": "35Cl", "quadrupole_coupling_size_MHz": 13.0, "highest_NQR_line_MHz": 6.52}}}, "ground_state": {"method": "r²SCAN+U+rVV10", "program": "dft", "energy_above_hull_meV_per_atom": 41, "magnetic_order": "antiferromagnetic"}, "notes_on_the_results": {"notes": ["By Löwdin's projections, Cl1's p orbital along the axis of Vzz holds 1.81 electrons, and the two across it 1.94 each on average; Cl2's p orbital along the axis of Vzz holds 1.80 electrons, and the two across it 1.94 each on average; Cl3's p orbital along the axis of Vzz holds 1.81 electrons, and the two across it 1.93 each on average. These counts move charge from anions to cations, so they compare only between sites with like neighbours, and to about 0.03 electron. In our tests an imbalance of under 0.2 electron followed the gradient poorly.", "Where the asymmetry is near 1, Vzz's sign and axis say little.", "The remaining notes are on the crystal's structure and ground state.", "The electrons with a U may settle in several states, and this is the lowest that a search found in this cell."]}, "run_times": {"this_property": ["r²SCAN+U+rVV10 single point with electric field gradients (28 atoms, 63 k-points, spin-polarised): 98 s on 16 vCPUs (Intel Xeon).", "r²SCAN+U+rVV10 single point (28 atoms, 63 k-points, spin-polarised): 38 s on 16 vCPUs (AMD EPYC).", "Together these used 36 vCPU-minutes."]}}